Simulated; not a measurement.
{"title": "Selective deposition: binding and first reactions of pyridine on bare Mo(110)", "notation": "A star marks what is bound to the surface. py is pyridine.", "series": [{"series": "Selective deposition: pyridine on each surface", "what_changes": "the surface"}, {"series": "Selective deposition: each inhibitor on bare Mo(110)", "what_changes": "the inhibitor"}], "method": {"slab": "The slab was cut from the bulk crystal, with 4 atomic layers. The lowest 2 are held at the bulk's places. For this record DFT relaxed all but the 32 held atoms of the slab's 64 (Mo₆₄), in a periodic cell of 10.89 by 10.89 Å at 109° (1.12 nm²) that is 25 Å high.", "dft": "Plane-wave PAW DFT in our DFT code, with a cutoff of 510 eV (around which the plane waves fade out), a 3×3 mesh of k-points centred on Γ, Gaussian smearing of 0.2 eV and a dipole correction. Each gas is one molecule in a box, at the same cutoff. Structures were converged on r²SCAN+rVV10's own forces, to 0.03 eV/Å unless a doubt says otherwise, by our optimiser, in which a learned potential only chooses the next point. Each energy is then a single point with a search for lower electronic states, magnetic ones included. The values in optB88-vdW, rev-vdW-DF2 and RPBE are such single points on r²SCAN+rVV10's structures, and not those methods' own minima or saddles. RPBE has no dispersion term, so can put a state that dispersion binds, as it does a large adsorbed molecule, far too high. VASP 6.6.1 repeated r²SCAN+rVV10's single points, with its own PAW datasets and a cutoff of 600 eV.", "search_for_poses": "Poses of the whole molecule were proposed by the learned potential PET-MAD-S 1.6.0 and another learned potential, from 240 starts and by brief heating. DFT relaxed 5 of the lowest. The bound state is the lowest that stayed whole, of those and of the reactions' own starts, and a lower one may exist.", "search_for_reactions": "The sorts of reaction were chosen by rule, from the molecule's groups and the face's sites. Each was searched with the potential PET-MAD (PET-MAD-S 1.6, learned from r²SCAN without spin), with D3(BJ) added, from many docked starts at a few sites of each kind and from the lowest poses, by climbing from half-made bonds and by driving them. DFT followed the likeliest paths of the likeliest sorts, going by their tops and by how firmly their products are held. A product is its own path's, and a lower one may lie at another site. A saddle has a negative curvature in DFT, and was followed down on both sides. No barrier was searched for between the gas, the bound state and a path's own start. A lower path, or another reaction altogether, may exist.", "warnings": "The optimiser's points go through the program's interface for dynamics, which can warn of a trajectory's energy whenever the search jumps to an unrelated structure. A real change of electronic state at a given structure shows against its single point, and is then listed as a doubt.", "states": "All of these are r²SCAN+rVV10's, unless a key names another method. An atom's number is its place in the cell, and a bonded neighbour is any atom within about 1.3 times the sum of the covalent radii, which at a saddle can be a mere contact. Energies count from the surface before the step, with any arriving gas far away. An imaginary wavenumber is from DFT's curvature along a direction that the optimiser's model gave, so its size is a lower limit. Where a molecule has no bound empty level, its LUMO is a state of its box. A d band's centre is taken from 10 eV below the Fermi level to 5 eV above. The dipole is the whole cell's, and is positive where its positive end is on top. Lists of vibrations hold the other atoms still, and so can give a smaller imaginary one. Positions are those of the molecule and the atoms that hold it, with the vacuum along +z."}, "known_errors": ["This method's transition states missed our check against measurements: r²SCAN+rVV10 put 18 of 19, mostly of small molecules on silicon and metals, lower against the gas than experiments do, and was off by 0.38 eV on average (76% of their mean size, or 3.7 decades in a rate at 250 °C), and rev-vdW-DF2 by 0.30 eV (59%). A second check judged r²SCAN+rVV10's mean errors by pass marks that we fixed beforehand. Its measurements are mostly of small molecules, and its desorptions mostly of weakly bound ones, near 200 K. The 55 free-energy barriers to desorption from metals were 22% off, mostly too high, which passes, but is no better than guessing one value for all (rev-vdW-DF2 was 30% off, mostly too low, and misses). Without Au and Ag r²SCAN+rVV10's error is 32%, which would miss. The 31 on bare oxides and graphite were 18% off, which passes (rev-vdW-DF2 was 29% off, and misses). The 20 prefactors of desorption were 1.5 decades off, mostly too high, which only just passes, but is no better than guessing one value for all. The 16 free-energy barriers to a first reaction on metals were 26% off, mostly too low, which misses (rev-vdW-DF2 was 26% off, mostly too low, and misses). The 14 free-energy barriers to a layer's decomposition on metals were 51% off, mostly too high, which misses, and is no better than guessing one value for all (rev-vdW-DF2 was 50% off, and misses). The worst was four times too high, in a perfect layer that left its fragments no free site, and 3 more layers gave no value. The 10 chances that a precursor reacts at a collision were 4.2 decades off, too high in 8, which misses, and is no better than guessing one value for all (rev-vdW-DF2 was 4.0 decades off, too high in 8, and misses). About half of those references are our estimates from the dose that saturates a face, whereas the calculation is for its best site. The 12 chances that H₂ or CH₄ reacts at a collision with a metal were 1.6 decades off, too high in 12, which passes (rev-vdW-DF2 was 1.0 decades off, too high in 10, and passes). The 43 full layers' densities were 27% off, which misses. On metals the outcome was right for 42 of 43 molecules that react on heating, and 18 of 27 that leave whole, which misses. Another 5 of its slowest cases hadn't ended. No rate was checked for a precursor of Mo, Ru or Hf, on a native oxide, or for any precursor on a layer.", "In r²SCAN+rVV10, 39 bound states moved by 0.02 eV on average (1% of the binding), and by 0.2 eV at most. The tops of 34 fastest reactions moved by 0.11 eV (11% of the barrier): four were lower by 0.1 to 0.5 eV, and three were higher, the worst by 0.8 and 1.2 eV. Once a slower reaction's top fell by 0.5 eV, which made it the fastest. Both searches share their potentials and their rules for sites, so they can miss the same path.", "Outside the rates, energies are electronic ones, extrapolated to no smearing, with no zero-point, thermal or entropy terms and no spin–orbit coupling. They hold for this slab and coverage, and the slab's size wasn't varied for this case.", "The face is one ideal slab, without steps, defects or impurities other than any that its description names, and it carries one such molecule in each cell.", "These are calculated steps on ideal slabs, and no forecast of whether or where a film grows, even where the methods agree. A rule that we built on such steps called 22 of 50 published cases of selective deposition rightly (44%), where always saying “no selectivity” gets 25."], "binding": {"value": {"quantity": "adsorption energy, which is negative where it binds. With its sign turned it's the barrier to desorption, if none lies in the way of adsorption", "eV": {"r²SCAN+rVV10": -3.17, "optB88-vdW": -2.65, "rev-vdW-DF2": -2.86, "RPBE": -1.28, "r²SCAN+rVV10 in VASP": -3.19}, "agreement": "The slab's 3 methods with dispersion agree on the sign, and span 0.52 eV, or 16% of r²SCAN+rVV10's value. RPBE, without dispersion, has the same sign as r²SCAN+rVV10."}, "relaxed_poses_above_the_lowest_in_r²SCAN+rVV10_eV": "0.00, 0.04, 0.07, 0.07, 0.20. These are the relaxations' own energies, before any search for a lower magnetic state.", "held_by": "1 bond between its N and the face's Mo and 9 bonds between its C and the face's Mo", "shortest_distances_Å": {"its N to the face's Mo": 2.08, "its C to the face's Mo": 2.2}, "its_most_stretched_bond": "C–N, by 6%", "states": {"the surface alone": {"bonded_neighbours_Å": {"Mo49": "10 Mo at 2.65 to 3.15", "Mo53": "10 Mo at 2.65 to 3.14"}, "bader_charges_e": {"Mo49": -0.07, "Mo53": -0.07}, "work_function_eV": 4.74, "d_band_centres_from_the_fermi_level_eV": {"Mo49": -0.34, "Mo53": -0.34}, "dipole_e_Å": 0.08}, "the free molecule": {"bonded_neighbours_Å": {"N68": "C67 1.33, C69 1.33", "C70": "H75 1.08, C65 1.39, C69 1.39"}, "bader_charges_e": {"N68": -1.24, "C70": -0.02}, "homo_lumo_gap_eV": {"r²SCAN+rVV10": 4.56}}, "the bound molecule": {"bonded_neighbours_Å": {"Mo49": "N68 2.08, C69 2.47, C67 2.56, 10 Mo at 2.72 to 3.15", "Mo53": "C70 2.20, C69 2.61, C65 2.64, 10 Mo at 2.71 to 3.21", "N68": "C69 1.38, C67 1.41, Mo49 2.08", "C70": "H75 1.08, C69 1.44, C65 1.45, Mo53 2.20"}, "bader_charges_e": {"Mo49": 0.38, "Mo53": 0.29, "N68": -1.17, "C70": -0.2, "sum over the atoms from the gas": -1.15}, "work_function_eV": 4.15, "dipole_e_Å": 0.42}}, "vibrations": {"method": "r²SCAN+rVV10, harmonic, with imaginary wavenumbers written as negative", "moving_atoms": "C5H5N", "zero_point_energy_less_the_reactants_eV": -0.09, "wavenumbers_per_cm": [3170, 3159, 3090, 3079, 2819, 1407, 1376, 1354, 1331, 1292, 1250, 1113, 1105, 1033, 968, 942, 896, 882, 852, 831, 715, 676, 618, 573, 562, 504, 484, 304, 283, 237, 176, 146, 101]}, "positions_Å": "Mo49 3.63 5.12 12.69; Mo50 2.68 7.75 12.59; Mo53 6.40 5.11 12.72; Mo54 5.45 7.69 12.67; C65 6.33 6.70 14.82; C66 5.16 7.53 14.85; C67 3.91 6.88 14.53; N68 3.73 5.49 14.73; C69 4.86 4.71 14.79; C70 6.20 5.26 14.90; H71 7.27 7.13 15.18; H72 5.18 8.50 15.33; H73 2.99 7.45 14.79; H74 4.70 3.69 15.13; H75 6.95 4.68 15.42"}, "reactions": [{"sort": "scission of one of its C–H bonds", "equation": "pyridine → C₅H₄N* + H*, by C–H scission", "reacting_bonds": {"where_the_path's_search_began": "at a C bonded to one C, one H and one N, over one Mo atom", "bonds_to_break": ["C67–H73"], "pairs_that_the_search_drew_together": ["H73–Mo50", "C67–Mo50"]}, "outcome": "One saddle was found on the path.", "values": [{"quantity": "barrier, from the bound molecule to the highest saddle", "eV": {"r²SCAN+rVV10": 0.82, "optB88-vdW": 0.78, "rev-vdW-DF2": 0.76, "RPBE": 0.8, "r²SCAN+rVV10 in VASP": 0.82}, "agreement": "The slab's 3 methods with dispersion span 0.06 eV, or 7% of r²SCAN+rVV10's value."}, {"quantity": "energy of the highest saddle, from the reactants apart", "eV": {"r²SCAN+rVV10": -2.35, "optB88-vdW": -1.87, "rev-vdW-DF2": -2.1, "RPBE": -0.49, "r²SCAN+rVV10 in VASP": -2.37}, "agreement": "The slab's 3 methods with dispersion agree on the sign, and span 0.48 eV, or 20% of r²SCAN+rVV10's value. RPBE, without dispersion, has the same sign as r²SCAN+rVV10."}, {"quantity": "reaction energy with all the products on the surface, from the reactants apart", "eV": {"r²SCAN+rVV10": -3.29, "optB88-vdW": -2.74, "rev-vdW-DF2": -2.95, "RPBE": -1.32, "r²SCAN+rVV10 in VASP": -3.31}, "agreement": "The slab's 3 methods with dispersion agree on the sign, and span 0.55 eV, or 17% of r²SCAN+rVV10's value. RPBE, without dispersion, has the same sign as r²SCAN+rVV10."}], "states": [{"state": "the path's start", "is": "a minimum", "energy_eV": -3.17, "lengths_Å": {"C67–H73": 1.11, "H73–Mo50": 2.23, "C67–Mo50": 2.45}, "bonded_neighbours_Å": {"Mo50": "C67 2.45, 10 Mo at 2.65 to 3.16", "C67": "H73 1.11, N68 1.41, C66 1.45, Mo50 2.45, Mo54 2.55, Mo49 2.55", "H73": "C67 1.11"}, "bader_charges_e": {"Mo50": 0.1, "C67": 0.11, "H73": 0.02, "sum over the atoms from the gas": -1.15}, "work_function_eV": 4.15, "dipole_e_Å": 0.43, "other_bonds_since_the_reactants": "Mo49–C67, Mo49–N68, Mo49–C69, Mo53–C65, Mo53–C69, Mo53–C70, Mo54–C65, Mo54–C66 and 1 more formed"}, {"state": "the saddle", "is": "a saddle", "energy_eV": -2.35, "lengths_Å": {"C67–H73": 1.66, "H73–Mo50": 1.8, "C67–Mo50": 2.14}, "imaginary_wavenumber_per_cm": 1086, "bonded_neighbours_Å": {"Mo50": "H73 1.80, C67 2.14, 10 Mo at 2.62 to 3.20", "C67": "N68 1.40, C66 1.46, Mo50 2.14, Mo49 2.47, Mo54 2.52", "H73": "Mo50 1.80"}, "bader_charges_e": {"Mo50": 0.3, "C67": 0.03, "H73": -0.15, "sum over the atoms from the gas": -1.35}, "work_function_eV": 4.19, "dipole_e_Å": 0.39, "other_bonds_since_the_reactants": "Mo49–C67, Mo49–N68, Mo49–C69, Mo53–C69, Mo53–C70, Mo54–C65, Mo54–C66 and Mo54–C67 formed"}, {"state": "the path's end", "is": "a minimum", "energy_eV": -3.29, "lengths_Å": {"C67–H73": 2.7, "H73–Mo50": 2.0, "C67–Mo50": 2.13}, "bonded_neighbours_Å": {"Mo50": "H73 2.00, C67 2.13, 10 Mo at 2.63 to 3.24", "C67": "N68 1.41, C66 1.46, Mo50 2.13, Mo54 2.44, Mo49 2.54", "H73": "Mo62 1.91, Mo50 2.00, Mo61 2.06"}, "bader_charges_e": {"Mo50": 0.47, "C67": -0.04, "H73": -0.47, "sum over the atoms from the gas": -1.78}, "work_function_eV": 4.28, "dipole_e_Å": 0.34, "other_bonds_since_the_reactants": "Mo49–C67, Mo49–N68, Mo49–C69, Mo53–C69, Mo53–C70, Mo54–C65, Mo54–C66, Mo54–C67 and 2 more formed"}], "vibrations_at_its_top": {"method": "r²SCAN+rVV10, harmonic, with imaginary wavenumbers written as negative", "moving_atoms": "C5H5MoN", "zero_point_energy_less_the_reactants_eV": -0.25, "wavenumbers_per_cm": [3160, 3150, 3127, 3105, 1648, 1413, 1390, 1340, 1309, 1244, 1133, 1110, 1007, 991, 932, 894, 849, 836, 711, 683, 645, 590, 572, 504, 483, 446, 393, 290, 242, 217, 196, 149, 148, 126, 101, -1089]}, "positions_Å": {"the saddle": "Mo49 3.63 5.09 12.62; Mo50 2.64 7.75 12.66; Mo53 6.39 5.11 12.77; Mo54 5.46 7.69 12.63; C65 6.09 6.82 14.96; C66 4.91 7.60 14.80; C67 3.73 6.91 14.29; N68 3.56 5.56 14.63; C69 4.69 4.80 14.83; C70 6.00 5.38 14.97; H71 6.99 7.27 15.37; H72 4.84 8.60 15.21; H73 2.18 7.49 14.38; H74 4.52 3.79 15.21; H75 6.77 4.81 15.46", "the path's end": "Mo49 3.67 5.09 12.64; Mo50 2.67 7.78 12.74; Mo53 6.41 5.11 12.75; Mo54 5.46 7.69 12.62; Mo61 0.91 5.11 12.60; Mo62 -0.02 7.72 12.61; C65 6.24 6.80 14.90; C66 5.08 7.62 14.79; C67 3.86 6.98 14.32; N68 3.67 5.62 14.62; C69 4.78 4.82 14.83; C70 6.10 5.37 14.95; H71 7.17 7.23 15.28; H72 5.07 8.62 15.19; H73 1.23 6.80 13.73; H74 4.58 3.83 15.23; H75 6.86 4.78 15.45"}}], "rates": {"about": "Rates are by transition-state theory, from each named method's energies on r²SCAN+rVV10's structures, with a value for each temperature. The spread is the range of the methods' logarithms. rev-vdW-DF2 and optB88-vdW are close kin, so their agreement shows little. Gases are ideal, with their translation, rigid rotation, symmetry number and spin. Calculated vibrations are r²SCAN+rVV10's harmonic ones, of the whole molecule and of the surface's light atoms that it engages. A small imaginary one counts as real, and any under 50 cm⁻¹ is raised to that. Every site is taken to cover 0.2 nm², to match the calculated one, to ignore its neighbours and to trap each molecule that strikes it while it's empty. Desorption follows from that by detailed balance. “At once” marks a constant over kT/h, about 10¹³ s⁻¹, where this theory fails and no spread is given. A reaction's rate is how fast an unreacted site is converted for good, if that were its only reaction. A product can fall back until its by-product leaves, or until a further step uses it up, which is assumed to take a second. Only the time that a site spends unreacted is counted, so a rate can exceed that step's. An H atom that splits off an arriving molecule on a metal is assumed not to return. The rate includes the wait for a molecule, so it can't exceed the collisions, and methods that all reach that limit may still differ on the barrier. Tunnelling, other conformers and a weakly bound molecule's free gliding are left out, so the spread isn't the whole error. These are single steps on an ideal face, and not rates of growth.", "celsius": [150, 250, 350, 450], "gas_pressure_Pa": 10, "log10_collisions_with_a_site_per_second": [4.5, 4.4, 4.4, 4.3], "the_whole_molecule": {"vibrations": "calculated", "entropy_of_adsorption_J_per_mol_K_at_250_C_and_1_bar": -193, "desorption": {"log10_prefactor_per_second_at_250_C": 18.3, "arrhenius_activation_energy_eV_at_250_C": {"r²SCAN+rVV10": 3.19, "rev-vdW-DF2": 2.88, "optB88-vdW": 2.67}, "log10_rate_constant_per_second": {"r²SCAN+rVV10": [-19.7, -12.4, -7.5, -4.0], "rev-vdW-DF2": [-16.0, -9.4, -5.0, -1.8], "optB88-vdW": [-13.6, -7.4, -3.3, -0.4], "spread": [6.1, 5.0, 4.2, 3.6]}}, "log10_share_of_sites_taken_if_it_did_not_react": {"r²SCAN+rVV10": [0.0, 0.0, 0.0, 0.0], "rev-vdW-DF2": [0.0, 0.0, 0.0, 0.0], "optB88-vdW": [0.0, 0.0, 0.0, 0.0], "spread": [0.0, 0.0, 0.0, 0.0]}}, "reactions": [{"equation": "pyridine → C₅H₄N* + H*, by C–H scission", "note": "By r²SCAN+rVV10 at 150 °C its H could return within a second, so its rate holds only if that H is carried off.", "vibrations": "calculated", "over_its_transition_state_from_the_bound_molecule": {"log10_prefactor_per_second_at_250_C": 13.4, "arrhenius_activation_energy_eV_at_250_C": {"r²SCAN+rVV10": 0.71, "rev-vdW-DF2": 0.64, "optB88-vdW": 0.66}, "log10_rate_constant_per_second": {"r²SCAN+rVV10": [5.0, 6.6, 7.7, 8.5], "rev-vdW-DF2": [5.8, 7.2, 8.2, 9.0], "optB88-vdW": [5.5, 7.0, 8.1, 8.8], "spread": [0.8, 0.6, 0.5, 0.5]}}, "log10_reverse_rate_constant_per_second": {"r²SCAN+rVV10": [2.4, 4.5, 5.9, 7.0], "rev-vdW-DF2": [3.5, 5.4, 6.7, 7.6], "optB88-vdW": [3.3, 5.2, 6.5, 7.5], "spread": [1.1, 0.9, 0.8, 0.6]}, "log10_chance_that_a_colliding_molecule_reacts_before_it_leaves": {"r²SCAN+rVV10": [0.0, 0.0, 0.0, 0.0], "rev-vdW-DF2": [0.0, 0.0, 0.0, 0.0], "optB88-vdW": [0.0, 0.0, 0.0, 0.0], "spread": [0.0, 0.0, 0.0, 0.0]}, "log10_rate_per_site_per_second": {"r²SCAN+rVV10": [4.4, 4.4, 4.4, 4.3], "rev-vdW-DF2": [4.4, 4.4, 4.4, 4.3], "optB88-vdW": [4.4, 4.4, 4.4, 4.3], "spread": [0.0, 0.0, 0.0, 0.0]}}]}, "run_times": ["relaxations with a learned potential, and not DFT, 2 runs (75 atoms): 1 to 19 s each on one shared H100.", "anneals by molecular dynamics, and relaxations with a learned potential, and not DFT, 2 runs (75 atoms): 16 to 33 s each on one shared H100.", "search for poses with the learned potential PET-MAD-S 1.6.0 and D3 (75 atoms): 386 s on 16 vCPUs (Intel Xeon).", "r²SCAN+rVV10 relaxation in our DFT code, with the learned potential PET-MAD choosing the steps, 6 runs (64 to 75 atoms): 94 to 333 s each on 16 vCPUs (AMD EPYC).", "r²SCAN+rVV10 single point in our DFT code, with a search for lower electronic states, 5 runs (64 to 75 atoms): 465 to 587 s each on 16 vCPUs (AMD EPYC).", "r²SCAN+rVV10 relaxation of a molecule in our DFT code, with the learned potential PET-MAD choosing the steps (11 atoms): 20 s on 8 vCPUs (AMD EPYC).", "r²SCAN+rVV10 single point of a molecule in our DFT code, with a search for lower electronic states (11 atoms): 25 s on 8 vCPUs (AMD EPYC).", "search for the step's paths with the learned potential PET-MAD and D3(BJ) (75 atoms): 1,276 s on 16 vCPUs (Intel Xeon).", "r²SCAN+rVV10 search for saddles and their ends in our DFT code, with the learned potential PET-MAD choosing the steps (75 atoms): 2,216 s on 16 vCPUs (AMD EPYC).", "rev-vdW-DF2 single point of a molecule in our DFT code, with a search for lower electronic states (11 atoms): 17 s on 8 vCPUs (AMD EPYC).", "optB88-vdW single point of a molecule in our DFT code, with a search for lower electronic states (11 atoms): 18 s on 8 vCPUs (AMD EPYC).", "RPBE single point of a molecule in our DFT code, with a search for lower electronic states (11 atoms): 9 s on 8 vCPUs (AMD EPYC).", "rev-vdW-DF2 single point in our DFT code, with a search for lower electronic states, 2 runs (64 to 75 atoms): 312 to 387 s each on 16 vCPUs (AMD EPYC).", "optB88-vdW single point in our DFT code, with a search for lower electronic states, 2 runs (64 to 75 atoms): 299 to 311 s each on 16 vCPUs (AMD EPYC).", "RPBE single point in our DFT code, with a search for lower electronic states, 2 runs (64 to 75 atoms): 342 to 413 s each on 16 vCPUs (AMD EPYC).", "rev-vdW-DF2 single points on 3 structures in our DFT code, with a search for lower electronic states (75 atoms): 757 s on 16 vCPUs (AMD EPYC).", "optB88-vdW single points on 3 structures in our DFT code, with a search for lower electronic states (75 atoms): 736 s on 16 vCPUs (AMD EPYC).", "RPBE single points on 3 structures in our DFT code, with a search for lower electronic states (75 atoms): 711 s on 16 vCPUs (AMD EPYC).", "r²SCAN+rVV10 force constants by finite differences in our DFT code, 4 runs (64 to 75 atoms): 351 to 4,094 s each on 16 vCPUs (AMD EPYC).", "r²SCAN+rVV10 force constants by finite differences in our DFT code (11 atoms): 216 s on 8 vCPUs (AMD EPYC)."]}